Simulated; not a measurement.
{"formula": "Sc6IrTe2", "space_group": "P-62m", "property": "surface energy and work function", "of": {"face": "(1 0 -1 0)", "termination": "Sc, with Te at 0.36 Å beneath it as cut"}, "method": {"name": "r²SCAN on a slab", "program": "dft", "known_error": "In our r²SCAN tests on four faces of Fe and Ni, work functions were 0.25 to 1.0 eV too low, and Fe's mean surface energy matched measurement; other magnets' are untested."}, "notes": ["The slab was started in the crystal's magnetic order, and no other was tried at the face.", "The surface stress is rough: in our test on one face of a metal, it went from 0.8 to 1.9 N/m with the mesh and the thickness.", "The cut breaks 20.2 Sc–Te (3.01 to 3.07 Å) and 13.5 Sc–Sc (3.46 Å) bonds per nm², for the two new faces together.", "The slab is bare and stoichiometric. A learned potential (PET-OMat) chose its cut and starting positions, from which r²SCAN relaxed it. A reconstruction may have been missed, and no other thickness was tried.", "The values leave out spin–orbit coupling."], "caution": "The crystal's structure or ground state is in some doubt; see the notes after the results.", "values": {"surface_energy_J_per_m2": 0.71, "work_function_eV": 3.24, "tensile_surface_stress_averaged_over_directions_N_per_m": -0.2, "outer_atoms_move_out_from_slab_middle_A": {"Sc": -0.25}}, "structure": {"cell": {"a": 7.748, "c": 3.832}, "sites": [["Sc", "3f", 0.3873, 0, 0], ["Sc", "3g", 0.7597, 0, 0.5], ["Ir", "1a", 0, 0, 0], ["Te", "2d", "1/3", "2/3", 0.5]], "relaxed_in": "r²SCAN", "starting_structure": "a calculated one from the Materials Cloud three-dimensional crystals database, as copied in the data set Massive Atomic Diversity", "slab": {"atoms": 18, "thickness_A": 13.4, "surface_cell": {"a": 3.83, "b": 7.75, "gamma": 90.0}}}, "ground_state": {"method": "r²SCAN", "program": "dft", "energy_above_hull_meV_per_atom": 8, "magnetic_order": "ferromagnetic", "kind_of_order_is_decided_in_this_method": false}, "notes_on_the_results": {"notes": ["The remaining notes are on the crystal's structure and ground state.", "The magnetic order is undecided, since the lowest states are too close to rank with confidence. DFT often gives a metal weak moments that the real one lacks, so this one's may not be real."]}, "run_times": {"this_property": ["The learned potential PET-OMat, first guess at the structure, which DFT may not use (9 atoms): 7 s on 4 vCPUs (Intel Xeon).", "The learned potential PET-OMat, screening and relaxations of candidate slabs, 3 runs (at most 96 atoms): from 35 s (1 face) to 3.9 min (9 faces) on 16 vCPUs (AMD EPYC), summing to 5.7 min.", "r²SCAN relaxation in a fixed cell, 4 runs (spin-polarised, cell with vacuum): from 1.9 min (27 atoms, 25 k-points, 6 steps) to 3.3 min (27 atoms, 30 k-points, 5 steps) on 16 vCPUs (AMD EPYC), summing to 11 min.", "r²SCAN single point, 10 runs (spin-polarised): from 43 s (9 atoms, 833 k-points) to 4.3 min (27 atoms, 75 k-points, cell with vacuum) on 16 vCPUs (AMD EPYC), summing to 23 min.", "Together these used 10 vCPU-hours.", "These runs were for 4 cuts of its faces together."]}}